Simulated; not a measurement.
{"formula": "Y4Ag3Au2", "space_group": "P-3m1", "property": "plasma frequency and Fermi velocity", "method": {"name": "r²SCAN", "program": "The DFT code and BoltzTraP2 26.3.1", "known_error": "In our tests on 28 metals, its plasma frequencies missed the measured ones by 13% in the median and were mostly too high, most of all in the magnets Fe and FeSn, at 1.7 and 2.6 times the measured."}, "notes": ["BoltzTraP2 interpolated the bands from 846 irreducible k-points. The sums over the Fermi surface are at 300 K, without spin–orbit coupling. The plasma frequency is Drude's, unscreened. All electrons are taken to have one mean free path λ, which isn't calculated. Correlations that make electrons heavier are left out."], "values": {"plasma_frequency_eV": 3.35, "rms_fermi_velocity_1e5_m_per_s": 3.71, "resistivity_times_mean_free_path_1e-16_ohm_m2": 17.8, "lowest_plasma_frequency_eV": 3.17, "highest_plasma_frequency_eV": 3.44, "resistivity_times_mean_free_path_along_best_axis_1e-16_ohm_m2": 17.4, "resistivity_times_mean_free_path_along_worst_axis_1e-16_ohm_m2": 18.0}, "structure": {"cell": {"a": 4.94, "c": 9.717}, "sites": [["Y", "2c", 0, 0, 0.3356], ["Y", "2d", "1/3", "2/3", 0.1166], ["Ag", "1a", 0, 0, 0], ["Ag", "2d", "1/3", "2/3", 0.5012], ["Au", "2d", "1/3", "2/3", 0.8105]], "relaxed_in": "r²SCAN", "starting_structure": "a calculated one from the Alexandria database"}, "ground_state": {"method": "r²SCAN", "program": "dft", "energy_above_hull_meV_per_atom": 84, "magnetic_order": "none"}, "notes_on_the_results": {"notes": ["The plasma frequency is 3.44 eV in the ab plane and 3.17 along c, with a root mean square of 3.35. On their own k-mesh, these sums have 0.71 states per eV and atom at the Fermi level.", "The resistivity times λ is 18.0 × 10⁻¹⁶ Ω m² in the ab plane and 17.4 along c, with a harmonic mean of 17.8."]}, "run_times": {"this_property": ["r²SCAN single point with band energies (9 atoms, 243 k-points, bands at 54 k-points): 28 s on 4 vCPUs (Intel Xeon).", "r²SCAN single point with band energies, 6 runs (9 atoms, 243 k-points): from 6 s (bands at 303 k-points) to 35 s (bands at 846 k-points) on 16 vCPUs, summing to 2.1 min.", "BoltzTraP2, band interpolation and Boltzmann transport, 4 runs (9 atoms, 5 bands): from 3 s (54 irreducible k-points) to 5 s (846 irreducible k-points) on 4 vCPUs (AMD EPYC), summing to 14 s.", "Together these used 37 vCPU-minutes."]}}